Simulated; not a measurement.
{"title": "Later ligand exchange, on amorphous SiO₂ with 4.1 OH per nm²: first Al(acac)₃ binds at O–H and loses acac as Hacac; and in this step the grafted group loses acac as Hacac to another O–H", "sort": "later ligand exchange", "process": "Steps of this sort occur in a precursor's half-cycle of atomic layer deposition. These molecules and this surface are one of many combinations that were calculated for comparison, and need not be a working process.", "equation": "O–H* + O–Al(acac)₂* → (O)₂Al(acac)* + Hacac", "notation": "A star marks what is bound to the surface. The atoms before a grafted atom count the surface's hydrogens that its ligands have taken, and it may be bonded to more. acac is acetylacetonato.", "surface": "amorphous SiO₂ with 4.1 OH per nm², carrying the product of O–H* + Al(acac)₃ → O–Al(acac)₂* + Hacac. Its Al atom is bonded to one O of the face's own", "molecules": ["Al(acac)₃, tris(acetylacetonato)aluminium", "Hacac, acetylacetone (enol)"], "series": [{"series": "on several surfaces: first Al(acac)₃ binds at X–H and loses acac as Hacac; and in this step the grafted group loses acac as Hacac to another X–H", "what_changes": "the surface", "here": "amorphous SiO₂ with 4.1 OH per nm²"}, {"series": "on amorphous SiO₂ with 4.1 OH per nm²: first M(acac)₃ binds at O–H and loses acac as Hacac; and in this step the grafted group loses acac as Hacac to another O–H", "what_changes": "the central atom M", "here": "Al"}, {"series": "on amorphous SiO₂ with 4.1 OH per nm²: first AlL₃ binds at O–H and loses L as HL; and in this step the grafted group loses L as HL to another O–H", "what_changes": "the ligand L", "here": "acac"}], "method": {"slab": "The slab was cut from a glass that the learned potential PET-MAD-S 1.6 quenched from the melt, and that r²SCAN+rVV10 relaxed to zero stress. Its lower part is held, and the cut bonds there are capped with H or OH. That potential chose which silanols to condense, and annealed the top, and r²SCAN+rVV10 then chose among several forms. This is one patch of 1.5 nm² of one glass, whose sites differ from each other and from other patches'. It has strained small rings, and hollows about 5 Å deep. The first exchange was kept to silanols with another Si's within 3.2 Å, so that a second is in reach. For this record DFT relaxed all but the 34 held atoms of the slab's 129 (AlSi₂₉C₁₀H₂₅O₆₄), in a periodic cell of 12.05 by 12.04 Å at 91° (1.45 nm²) that is 27.5 Å high. Any DFT that went into making the slab beforehand, as for its lattice constants, was done in our DFT code, another plane-wave PAW code.", "dft": "Plane-wave PAW DFT in VASP 6.6.1, with a cutoff of 500 eV, the Γ point alone, Gaussian smearing of 0.01 eV and a dipole correction. Each gas is one molecule in a box, at the same cutoff. The PAW datasets are VASP's Al, C_GW_new, H_GW, O_GW_new and Si, whose projectors are applied in real space on slabs. Structures were converged on r²SCAN+rVV10's own forces, to 0.03 eV/Å unless a doubt says otherwise, by our optimiser, in which a learned potential only chooses the next point. Each energy is then a single point from a fresh start, with its total moment held at a whole number. Where a closed shell on a slab had orbitals that polarise easily, or a narrow gap, a start with opposed moments was tried too, and a triplet if that won, if the gap was narrow or, in r²SCAN+rVV10, if one atom had filled and empty levels close together. A molecule with a small gap was tried at other total moments. Other methods began from r²SCAN+rVV10's moments, and on a slab kept an open shell's total. The lowest state is given, and that search can miss a lower one. The values in HSE06-D3(BJ), rev-vdW-DF2 and RPBE are such single points on r²SCAN+rVV10's structures, and not those methods' own minima or saddles. RPBE has no dispersion term, so can put a state that dispersion binds, as it does a large adsorbed molecule, far too high. Short launches in RPBE start each run, seed its spins, and print the charges of r²SCAN+rVV10's orbitals, which they then hold still. Their energies and forces, of which VASP can warn, aren't used.", "search": "Paths were searched with the potential PET-MAD (PET-MAD-S 1.6, learned from r²SCAN without spin), with D3(BJ) added. From 15 choices of reacting atoms it relaxed 224 poses with the bonds half made, tried to climb from 32 of them to saddles, and drove the bonds from 20 other starts, and found 43 paths, repeats included. The choices were of these sorts: at an OH bonded to one Si, with that group's own hydrogen; at an OH bonded to one Si, with the proton of a neighbour, an OH bonded to one Si. A second learned potential made 192 further searches for saddles. The path that is given began as the second potential's proposal. 6 of the lowest paths were then tried in DFT. The record gives one that runs downhill from the gas if there is one, and otherwise the lowest, preferring those without side reactions. Each saddle has a negative curvature in DFT, and was followed down on both sides. A lower path, or another reaction altogether, may exist.", "zero_point_terms": "They are harmonic, from the vibrations of 11 atoms at and around the reacting bonds, with all the others held. Each is for r²SCAN+rVV10's own states, and needn't suit a method whose value is between others. None is given for a value whose free molecule isn't wholly among those atoms. DFT's are from central differences of 0.03 Å, which soften the turning of an X–H, so that a free H₂'s or HF's reads up to about 200i cm⁻¹. "}, "known_errors": ["This sort of step missed our check against measurements. Against 4 measured apparent activation energies, of silanes with silica's OH and of water with Al–CH₃, with zero-point terms added, r²SCAN+rVV10 was off by 0.27 eV on average (31% of their mean size), and too low in 2. On the same structures the error was 0.26 eV (30%) in HSE06-D3(BJ), 0.28 eV (33%) in rev-vdW-DF2, 0.48 eV (56%) in RPBE. Of 5 differences over 0.3 eV between those cases, r²SCAN+rVV10 had the right sign in 3, and was off by 0.45 eV (55%) on average. One reference was measured in supercritical CO₂, and one is our slope through two measured rates. No barrier of a metal precursor, or on a nitride, was checked. As a rough test of energies, one molecule's ligand exchanges in r²SCAN+rVV10 released this share of a whole cycle's measured heat, which includes the film's condensation: 72% for Al₂O₃. These checks, and any counts of repeated searches, are from calculations in our DFT code, another code. On our DFT code's structures for 81 cases, VASP's barriers and energies differed from that code's by a mean 0.016 eV in r²SCAN+rVV10 (1.4% of their mean size), by 0.009 eV or less in HSE06-D3(BJ) and RPBE (under 1%), and by 0.031 eV in rev-vdW-DF2 (3%). In the 38 quickest of 64 cases that were repeated whole, r²SCAN+rVV10's values differed by a median 0.013 eV (1%). But three of those searches ended with another path or site, and had values up to fourfold, or 1.5 eV, apart.", "In 97 random steps of this kind, searched with one potential, a second search with twice the tries found a path more than 0.1 eV lower, or one with no barrier, in 16, where barriers averaged 0.9 eV. Three slower ones hadn't ended, and neither search can find a mechanism that wasn't among its routes.", "In our DFT code, a finer k-mesh moved barriers and reaction energies by under 0.01 eV on average (under 1%), and by 0.17 eV at most.", "Energies are electronic ones, extrapolated to no smearing, with no zero-point, thermal or entropy terms and no spin–orbit coupling. They hold for this slab and coverage, and the slab's size wasn't varied for this case."], "doubts": ["Some of these results are doubtful; see the notes after them."], "reacting_bonds": {"site_and_mechanism": "at an OH bonded to one Si, with that group's own hydrogen", "bonds_to_form": ["H93–O118", "Al101–O92"], "bonds_to_break": ["O92–H93"], "bonds_free_to_break_or_stay": ["Al101–O118", "Al101–O122"]}, "outcome": "One saddle was found on the path. The path's largest rise is from the surface before the step to the products apart.", "values": [{"quantity": "barrier", "definition": "The energy of the saddle less that of the surface before the step. The path itself starts 0.16 eV above the latter, and no barrier between those two was calculated.", "eV": {"r²SCAN+rVV10": 1.36, "HSE06-D3(BJ)": 1.39, "rev-vdW-DF2": 1.28, "RPBE": 1.03}, "agreement": "The slab's 3 methods with dispersion span 0.11 eV, or 8% of r²SCAN+rVV10's value.", "zero_point_term_to_add_eV": {"r²SCAN+rVV10": -0.07}}, {"quantity": "reverse barrier", "definition": "The energy of the saddle less that of the path's end.", "eV": {"r²SCAN+rVV10": 0.28, "HSE06-D3(BJ)": 0.26, "rev-vdW-DF2": 0.27, "RPBE": 0.23}, "agreement": "The slab's 3 methods with dispersion span 0.02 eV, or 7% of r²SCAN+rVV10's value.", "zero_point_term_to_add_eV": {"r²SCAN+rVV10": -0.05}}, {"quantity": "largest rise", "definition": "Each method's own largest rise from one state to a later one, between the reactants and the products, among the states that it calculated. In r²SCAN+rVV10 it's from the surface before the step to the products apart.", "eV": {"r²SCAN+rVV10": 1.91, "HSE06-D3(BJ)": 1.85, "rev-vdW-DF2": 1.68, "RPBE": 1.03}, "agreement": "The slab's 3 methods with dispersion span 0.23 eV, or 12% of r²SCAN+rVV10's value."}, {"quantity": "reaction energy", "definition": "The energy of the products apart less that of the surface before the step. It's negative where the step releases energy. The surface after was relaxed from this path's end, and may not be in its lowest form.", "eV": {"r²SCAN+rVV10": 1.91, "HSE06-D3(BJ)": 1.85, "rev-vdW-DF2": 1.68, "RPBE": 0.64}, "agreement": "The slab's 3 methods with dispersion agree on the sign, and span 0.23 eV, or 12% of r²SCAN+rVV10's value. RPBE, without dispersion, has the same sign as r²SCAN+rVV10."}, {"quantity": "reaction energy to the lowest product found", "definition": "The same equation's energy, to the lowest product of a separate search over sites and conformers, which a learned potential proposed and DFT relaxed. No path to that product was calculated. This case's series take this value. Its route or site, before it relaxed: at an OH bonded to one Si, with that group's own hydrogen. In it O96 is bonded to Si72 and Al101; Al101 is bonded to O100, O96, O118 and O122.", "eV": {"r²SCAN+rVV10": 1.67, "HSE06-D3(BJ)": 1.69, "rev-vdW-DF2": 1.57, "RPBE": 0.35}, "agreement": "The slab's 3 methods with dispersion agree on the sign, and span 0.12 eV, or 7% of r²SCAN+rVV10's value. RPBE, without dispersion, has the same sign as r²SCAN+rVV10."}, {"quantity": "reaction energy before anything leaves", "definition": "The energy of the path's end less that of the surface before the step.", "eV": {"r²SCAN+rVV10": 1.08, "HSE06-D3(BJ)": 1.13, "rev-vdW-DF2": 1.01, "RPBE": 0.8}, "agreement": "The slab's 3 methods with dispersion agree on the sign, and span 0.12 eV, or 11% of r²SCAN+rVV10's value. RPBE, without dispersion, has the same sign as r²SCAN+rVV10.", "zero_point_term_to_add_eV": {"r²SCAN+rVV10": -0.01}}, {"quantity": "desorption energy of what leaves", "definition": "The energy of the products apart less that of the path's end. It includes the surface's relaxation afterwards, and no barrier to it was searched for.", "eV": {"r²SCAN+rVV10": 0.83, "HSE06-D3(BJ)": 0.72, "rev-vdW-DF2": 0.67, "RPBE": -0.16}, "agreement": "The slab's 3 methods with dispersion agree on the sign, and span 0.16 eV, or 19% of r²SCAN+rVV10's value. RPBE, without dispersion, has the opposite sign to r²SCAN+rVV10."}], "notes": ["No rate is given, since the barrier or the vibrations that were calculated don't support one.", "HSE06-D3(BJ)'s exact exchange is on VASP's coarser grid (PRECFOCK = Fast). "], "states": {"about": "All of these are r²SCAN+rVV10's, unless a key names another method. An atom's number is its place in the cell, and a bonded neighbour is any atom within about 1.3 times the sum of the covalent radii, which at a saddle can be a mere contact. Energies count from the surface before the step, with any arriving gas far away. An imaginary wavenumber is from DFT's curvature along a direction that the optimiser's model gave, so its size is roughly a lower limit. Stiff vibrations are the harmonic ones above 1300 cm⁻¹, of the atoms around the reacting bonds alone. A slab's gap and edges are those of the whole thin slab at its k-points, surface states and underside included, so they aren't the material's own. Where a molecule has no bound empty level, its LUMO is a state of its box. The dipole is the whole cell's, and is positive where its positive end is on top. Bader's charges are from VASP's smooth valence density, in basins that critic2 found, and in tests lay up to 0.23 e from those of our DFT code (about 6% of Si's, and 10% of H's). Bader's charges are left out where their basins were doubtful, and on a slab with covalent bonds between like atoms, where their signs can mislead. Hirshfeld's are on another scale, and are usually several times smaller. ", "in_order": [{"state": "the surface before the step", "is": "a minimum", "energy_eV": 0.0, "lengths_Å": {"H93–O118": 4.16, "Al101–O92": 3.89, "O92–H93": 0.98, "Al101–O118": 1.81, "Al101–O122": 1.88}, "stiff_vibrations_per_cm": [1406, 1556, 3417], "bonded_neighbours_Å": {"O92": "H93 0.98, Si71 1.60", "H93": "O92 0.98", "Al101": "O100 1.75, O118 1.81, O104 1.83, O108 1.87, O122 1.88", "O118": "C117 1.29, Al101 1.81", "O122": "C120 1.27, Al101 1.88"}, "bader_charges_e": {"O92": -1.52, "H93": 0.7, "Al101": 2.51, "O118": -1.33, "O122": -1.31}, "hirshfeld_charges_e": {"O92": -0.3, "H93": 0.11, "Al101": 0.51, "O118": -0.21, "O122": -0.19}, "gap_eV": {"r²SCAN+rVV10": 3.78, "HSE06-D3(BJ)": 4.62}, "band_edges_from_the_vacuum_eV": {"r²SCAN+rVV10": {"highest_filled": -6.1, "lowest_empty": -2.33}, "HSE06-D3(BJ)": {"highest_filled": -6.59, "lowest_empty": -1.97}}, "dipole_e_Å": 0.24}, {"state": "the path's start", "is": "a minimum", "energy_eV": 0.16, "lengths_Å": {"H93–O118": 1.95, "Al101–O92": 4.08, "O92–H93": 0.97, "Al101–O118": 1.87, "Al101–O122": 1.85}}, {"state": "the saddle", "is": "a saddle", "energy_eV": 1.36, "lengths_Å": {"H93–O118": 1.39, "Al101–O92": 2.04, "O92–H93": 1.06, "Al101–O118": 2.77, "Al101–O122": 1.84}, "angles_deg": {"O92–H93–O118": 157, "Al101–O118–H93": 55, "H93–O92–Al101": 89, "O118–Al101–O92": 57, "O122–Al101–O92": 83}, "stiff_vibrations_per_cm": [1425, 1565, 2255], "bonded_neighbours_Å": {"O92": "H93 1.06, Si71 1.63, Al101 2.04", "H93": "O92 1.06", "Al101": "O100 1.77, O108 1.83, O104 1.83, O122 1.84, O92 2.04", "O118": "C117 1.27", "O122": "C120 1.29, Al101 1.84"}, "hirshfeld_charges_e": {"O92": -0.25, "H93": 0.11, "Al101": 0.52, "O118": -0.2, "O122": -0.2}, "gap_eV": {"r²SCAN+rVV10": 3.75, "HSE06-D3(BJ)": 4.59}, "dipole_e_Å": 0.2}, {"state": "the path's end", "is": "a minimum", "energy_eV": 1.08, "lengths_Å": {"H93–O118": 1.03, "Al101–O92": 1.83, "O92–H93": 1.5, "Al101–O118": 3.39, "Al101–O122": 1.94}, "stiff_vibrations_per_cm": [1367, 1439, 1575, 2650], "bonded_neighbours_Å": {"O92": "Si71 1.61, Al101 1.83", "H93": "O118 1.03", "Al101": "O100 1.77, O108 1.81, O92 1.83, O104 1.86, O122 1.94", "O118": "H93 1.03, C117 1.30", "O122": "C120 1.26, Al101 1.94"}, "bader_charges_e": {"O92": -1.58, "H93": 0.69, "Al101": 2.52, "O118": -1.25, "O122": -1.31}, "hirshfeld_charges_e": {"O92": -0.33, "H93": 0.11, "Al101": 0.52, "O118": -0.14, "O122": -0.17}, "gap_eV": {"r²SCAN+rVV10": 3.38, "HSE06-D3(BJ)": 4.22}, "dipole_e_Å": 0.56}, {"state": "the surface after the step", "is": "a minimum", "lengths_Å": {"Al101–O92": 1.74}, "bonded_neighbours_Å": {"O92": "Si71 1.61, Al101 1.74", "Al101": "O92 1.74, O100 1.76, O104 1.78, O108 1.78"}, "hirshfeld_charges_e": {"O92": -0.38, "Al101": 0.58}, "gap_eV": {"r²SCAN+rVV10": 3.82, "HSE06-D3(BJ)": 4.67}, "band_edges_from_the_vacuum_eV": {"r²SCAN+rVV10": {"highest_filled": -6.77, "lowest_empty": -2.95}, "HSE06-D3(BJ)": {"highest_filled": -7.27, "lowest_empty": -2.6}}, "dipole_e_Å": -0.08}, {"state": "the leaving gas", "is": "a molecule of C₅H₈O₂", "lengths_Å": {"H93–O118": 1.03}, "stiff_vibrations_per_cm": [1334, 1551, 1633, 2576], "bonded_neighbours_Å": {"H93": "O118 1.03", "O118": "H93 1.03, C117 1.32", "O122": "C120 1.25"}, "hirshfeld_charges_e": {"H93": 0.11, "O118": -0.17, "O122": -0.23}, "homo_lumo_gap_eV": {"r²SCAN+rVV10": 4.06, "HSE06-D3(BJ)": 4.94}}]}, "structures": {"about": "Positions in Å of the reacting groups and the atoms that hold them, with the vacuum along +z. The slab is periodic in its plane, so two bonded atoms may be printed a cell apart. The minima and saddles are r²SCAN+rVV10's.", "the path's start": "Si71 10.34 0.71 14.49; O92 11.31 0.77 15.77; H93 11.38 1.59 16.30; O100 11.17 5.27 15.74; Al101 11.98 4.56 17.13; O104 13.13 3.32 16.39; O108 13.40 5.66 17.51; C116 9.38 1.52 18.37; C117 9.95 2.89 18.30; O118 10.98 3.04 17.53; C119 9.40 3.94 19.03; C120 9.99 5.20 19.07; C121 9.35 6.32 19.82; O122 11.09 5.48 18.47; H123 10.16 0.84 18.74; H124 8.51 1.47 19.02; H125 9.11 1.17 17.37; H126 8.50 3.76 19.61; H127 8.60 5.98 20.52; H128 8.87 6.99 19.09; H129 10.12 6.91 20.33", "the saddle": "Si71 10.30 0.96 14.52; O92 11.24 1.57 15.70; H93 11.50 1.19 16.65; O100 11.27 4.89 15.48; Al101 11.77 3.44 16.35; O104 13.35 3.05 15.51; O108 12.61 4.10 17.83; C116 12.21 0.50 20.13; C117 11.58 1.28 19.02; O118 12.14 1.16 17.89; C119 10.45 2.06 19.30; C120 9.81 2.98 18.46; C121 8.55 3.64 18.93; O122 10.19 3.33 17.29; H123 13.27 0.77 20.19; H124 11.73 0.67 21.10; H125 12.18 -0.57 19.89; H126 10.03 1.97 20.29; H127 8.37 3.48 20.00; H128 7.71 3.23 18.36; H129 8.59 4.71 18.71", "the path's end": "Si71 10.31 0.99 14.55; O92 11.19 1.57 15.77; H93 11.00 1.00 17.15; O100 11.31 4.89 15.61; Al101 11.68 3.27 16.24; O104 13.30 3.16 15.33; O108 12.48 3.20 17.86; C116 10.48 -0.07 20.20; C117 10.41 0.90 19.06; O118 11.04 0.46 18.02; C119 9.70 2.08 19.22; C120 9.46 3.17 18.34; C121 8.43 4.16 18.78; O122 10.01 3.37 17.22; H123 11.54 -0.28 20.41; H124 9.99 0.29 21.09; H125 10.03 -1.02 19.89; H126 9.20 2.16 20.18; H127 8.34 4.21 19.87; H128 7.46 3.85 18.38; H129 8.65 5.15 18.37"}, "notes_on_the_results": {"doubts": ["The step draws O100 and O92, which are to hold Al101, from 4.7 to 3.1 Å apart. Its energies include any strain of that, and may be far lower at a closer pair."]}, "run_times": ["search for the lowest product with the learned potential PET-MAD and D3(BJ), 2 runs (129 to 144 atoms): 607 to 1,012 s each on 16 vCPUs (AMD EPYC, Intel Xeon).", "first guesses at the step's saddles with the learned potential PET-MAD and D3(BJ), 2 runs (129 to 144 atoms): 504 to 679 s each on 16 vCPUs (Intel Xeon).", "relaxations with a learned potential, and not DFT, 2 runs (114 to 129 atoms): 42 to 115 s each on one shared H100.", "checks of the proposed structures with the learned potential PET-MAD and D3(BJ), 3 runs (129 to 144 atoms): 113 to 257 s each on 8 vCPUs (AMD EPYC).", "r²SCAN+rVV10 relaxation in VASP, with the learned potential PET-MAD choosing the steps, 11 runs (101 to 129 atoms): 351 to 887 s each on 32 vCPUs (AMD EPYC, Intel Xeon).", "r²SCAN+rVV10 single point in VASP, after a rough start in RPBE, 14 runs (101 to 129 atoms): 228 to 734 s each on 32 vCPUs (AMD EPYC, Intel Xeon).", "r²SCAN+rVV10 relaxation of a molecule in VASP, with the learned potential PET-MAD choosing the steps, 4 runs (15 to 43 atoms): 313 to 5,948 s each on 8 vCPUs (AMD EPYC).", "r²SCAN+rVV10 single point of a molecule in VASP, after a rough start in RPBE, 3 runs (15 to 43 atoms): 189 to 3,876 s each on 8 vCPUs (AMD EPYC, Intel Xeon).", "search for the step's paths with the learned potential PET-MAD and D3(BJ) (129 atoms): 6,805 s on 16 vCPUs (AMD EPYC).", "searches for saddles and their ends with a learned potential, and not DFT, 3 runs (129 atoms): 33 to 259 s each on one shared H100.", "turning groups about their bonds, with no energies: 3 s on 4 vCPUs (AMD EPYC).", "r²SCAN+rVV10 search for saddles and their ends in VASP, with the learned potential PET-MAD choosing the steps (129 atoms): 10,503 s on 32 vCPUs (AMD EPYC).", "rev-vdW-DF2 single point in VASP, after a rough start in RPBE, 5 runs (114 to 129 atoms): 459 to 707 s each on 16 vCPUs (AMD EPYC).", "RPBE single point in VASP, after a rough start in RPBE, 5 runs (114 to 129 atoms): 353 to 483 s each on 16 vCPUs (AMD EPYC, Intel Xeon).", "HSE06-D3(BJ) single point in VASP, after a rough start in RPBE, 5 runs (114 to 129 atoms): 553 to 694 s each on 32 vCPUs (AMD EPYC, Intel Xeon).", "rev-vdW-DF2 single point of a molecule in VASP, after a rough start in RPBE (15 atoms): 237 s on 8 vCPUs (Intel Xeon).", "RPBE single point of a molecule in VASP, after a rough start in RPBE (15 atoms): 142 s on 8 vCPUs (AMD EPYC).", "HSE06-D3(BJ) single point of a molecule in VASP, after a rough start in RPBE (15 atoms): 71 s on 8 vCPUs (AMD EPYC).", "r²SCAN+rVV10 force constants by finite differences in VASP, 4 runs (114 to 129 atoms): 2,266 to 7,345 s each on 32 vCPUs (AMD EPYC, Intel Xeon).", "r²SCAN+rVV10 force constants by finite differences in VASP (15 atoms): 2,049 s on 8 vCPUs (AMD EPYC)."]}